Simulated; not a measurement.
{"formula": "BaMgBiSb", "space_group": "I4/mmm", "property": "Mössbauer parameters", "of": {"nucleus": "121Sb"}, "method": {"name": "r²SCAN+rVV10", "program": "dft", "known_error": "These runs use's own PAW data, which differ from the ground state's."}, "notes": ["The parameters are for atoms at rest. Velocities are for the γ ray of 37.13 keV. The coupling is eQVzz, for the ground level's tabulated quadrupole moment Q of −543 mb (Stone, IAEA, INDC(NDS)-0833, 2021).", "Spin–orbit coupling is left out, which can move the gradients at and beside Bi and Sb. In our tests it moved some heavy elements' by next to nothing, and Bi's in Bi₂Se₃ by over half."], "caution": "The crystal's structure or ground state is in some doubt; see the notes after the results.", "values": {"sites": {"Sb": {"isomer_shift_mm_per_s": 1.1, "quadrupole_coupling_mm_per_s": -0.85, "Vzz_1e21_V_per_m2": 1.94, "asymmetry": 0, "Vzz_axis": "along c"}}}, "structure": {"cell": {"a": 4.627, "c": 24.734}, "sites": [["Ba", "4e", 0, 0, 0.1135], ["Mg", "4d", 0, 0.5, 0.25], ["Bi", "4c", 0, 0.5, 0], ["Sb", "4e", 0, 0, 0.3198]], "relaxed_in": "r²SCAN+rVV10", "starting_structure": "a calculated one from the Open Quantum Materials Database"}, "ground_state": {"method": "r²SCAN+rVV10", "program": "dft", "energy_above_hull_meV_per_atom": 0, "magnetic_order": "none"}, "notes_on_the_results": {"notes": ["By Löwdin's projections in the DFT code, Sb's valence shell holds 1.67 s and 4.54 p electrons, of which the p orbital along the axis of Vzz holds 1.52 electrons, and the two across it 1.51 each on average. These counts move charge from anions to cations, so they compare only between sites with like neighbours, and to about 0.03 electron. In our tests an imbalance of under 0.2 electron followed the gradient poorly. In a few test crystals an s electron was worth about −19 mm/s of shift, and a p electron +1.", "The isomer shift is against InSb, from the density at the nucleus by a straight line that is fitted to the measured shifts of 16 sites. How well it ranks similar crystals hasn't been tested.", "The remaining notes are on the crystal's structure and ground state.", "The ground state's bands, in r²SCAN+rVV10, touch or overlap only slightly, and that functional can close a real gap."]}, "run_times": {"this_property": ["r²SCAN+rVV10 single point with electric field gradients (8 atoms, 1,600 k-points): 98 s on 4 vCPUs (Intel Xeon).", "r²SCAN+rVV10 single point with electric field gradients on a coarser k-mesh as a check (8 atoms, 800 k-points): 30 s on 4 vCPUs (Intel Xeon).", "r²SCAN+rVV10 single point (8 atoms, 128 k-points): 15 s on 4 vCPUs (AMD EPYC).", "Together these used 9.5 vCPU-minutes."]}}